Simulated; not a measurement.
{"formula": "LuIr", "space_group": "Pm-3m", "property": "the formation energy and the cohesive energy", "method": {"name": "the RPA on formation and cohesion, starting from the crystal as relaxed in r²SCAN", "program": "VASP 6.6.1", "as_run": ["VASP calculated the energy by the RPA, with exact exchange, on r²SCAN's orbitals, for the structure that r²SCAN relaxed, and moved no atom."], "by_quantity": ["formation energy, cohesive energy: RPA"], "in_general": "Exact exchange plus correlation in the random-phase approximation (RPA), on r²SCAN's orbitals, for the relaxed crystal, its elements and most free atoms, without vibrations. It takes metals and magnets. In our tests it missed 41 measured formation enthalpies by 0.05 eV per atom on average, and r²SCAN by 0.07. Twelve light insulators' cohesive energies were 0.1 to 0.4 eV per atom below the measurements in Goldzak et al. (2022). VASP gives the exchange and correlation energies. In a second check, our DFT code repeats them for the crystal and most elements, but no free atom. Our own scripts combine and extrapolate runs with several cutoffs, k-meshes, boxes and frozen cores.", "caveats": ["The error is judged from the changes with the k-mesh and from tests against a second program. The cohesive energy's error also has an allowance for the free atoms, which is largest, and partly a guess, for an open d shell. Both errors leave out the RPA's own error.", "The RPA's orbitals, r²SCAN's and not PBEsol's, were chosen here partly because they matched measured energies and volumes slightly better, in tests that may have included this crystal."]}, "notes": ["VASP calculated the energy by the RPA, with exact exchange, on r²SCAN's orbitals, for the structure that r²SCAN relaxed, and moved no atom.", "The error is judged from the changes with the k-mesh and from tests against a second program. The cohesive energy's error also has an allowance for the free atoms, which is largest, and partly a guess, for an open d shell. Both errors leave out the RPA's own error. The calculations went as far as 216 k-points for LuIr, with reduced cutoffs on the finest mesh."], "caution": "Some of these results are doubtful; see the notes after them.", "structure": {"cell": {"a": 3.335}, "sites": [["Lu", "1a", 0, 0, 0], ["Ir", "1b", 0.5, 0.5, 0.5]], "relaxed_in": "r²SCAN", "starting_structure": "a measured one from the Crystallography Open Database"}, "values": {"formation_energy_by_the_RPA_in_eV_per_atom": -0.9, "cohesive_energy_by_the_RPA_in_eV_per_atom": 6.55}, "notes_on_the_results": {"notes": ["Formation energy by the RPA: −0.90 ± 0.21 eV per atom, from hcp Lu (space group P6_3/mmc) and fcc Ir (space group Fm-3m), whose energies were found beforehand. VASP has no atomic dataset made for the empty states of Lu, and the error has a rough allowance for that. In our tests VASP's RPA bound LuS 0.27 eV per atom more weakly than is measured, where r²SCAN missed by 0.09, and it bound LuN and LuH₂ 0.13 and 0.08 more weakly than our DFT code's did. Solid Lu and Ir are as r²SCAN+rVV10 relaxed them.", "r²SCAN itself gives a formation energy of −1.013 eV per atom. From the RPA's forms of the elements, without the false moments that it gives metallic Lu, it would give about −1.03.", "Cohesive energy by the RPA: 6.55 ± 0.28 eV per atom, from free atoms, without zero-point motion. For comparison, it gives 4.1 ± 0.5 for hcp Lu and 7.2 ± 0.3 for fcc Ir, in eV per atom.", "r²SCAN itself gives a cohesive energy of 6.74 eV per atom. All of these leave out spin–orbit coupling, which lowers a free atom of Lu or Ir, whose shell is open. That alone would make a measured cohesive energy lower."], "on_the_method": {"caveats": ["VASP has no atomic dataset made for the empty states of Lu, and the error has a rough allowance for that. In our tests VASP's RPA bound LuS 0.27 eV per atom more weakly than is measured, where r²SCAN missed by 0.09, and it bound LuN and LuH₂ 0.13 and 0.08 more weakly than our DFT code's did."], "uncertainty_of_the_calculation": {"formation energy": "0.21 eV per atom", "cohesive energy": "0.28 eV per atom"}}}, "run_times": {"this_calculation": ["Choice of k-meshes: 1 s on 4 vCPUs (AMD EPYC).", "VASP, r²SCAN ground state (2 atoms, 18×18×18 k-mesh): 62 s on 16 vCPUs (AMD EPYC).", "VASP, RPA@r²SCAN total energy with its ground state (2 atoms, 4×4×4 k-mesh, 540 eV cutoff, all bands, 360 eV response cutoff): 14 min on 32 vCPUs (AMD EPYC).", "VASP, RPA@r²SCAN total energy at reduced cutoffs with its ground state, 3 runs (2 atoms, 400 eV cutoff, bands to 199 eV, 136 eV response cutoff): from 89 s (4×4×4 k-mesh) to 7.5 min (6×6×6 k-mesh) on 16 vCPUs, summing to 12 min.", "Together these used 11 vCPU-hours."]}}